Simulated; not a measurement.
{"formula": "Cr3Mn2N", "space_group": "P4_1", "property": "electric field gradients and quadrupole couplings", "method": {"name": "r²SCAN", "program": "dft", "known_error": "In our tests on 74 crystals, none a known magnet or with a U, 83 quadrupole couplings lay typically 10% from the measured ones, but small ones can be far off, and in four salts with nearly degenerate d orbitals Fe's Mössbauer splittings were mostly 1.6 to 3 times too large."}, "notes": ["The gradients are for atoms at rest. Vzz is the tensor's principal value of largest size. A coupling is the size of eQVzz/h, for the isotope's tabulated quadrupole moment Q (Stone, IAEA, INDC(NDS)-0833, 2021). A site's number counts its element's sites in the structure's order.", "The gradients are those of the magnetic state, whose order, uneven filling of the orbitals or slight distortion can give a site a gradient or an asymmetry that the structure's symmetry forbids. Where it makes a site's atoms differ, the largest is given. An NQR line leaves out the hyperfine field of that order, which would split it.", "The remaining notes are on the crystal's structure and ground state.", "r²SCAN can give a metal moments that are too large, or that the real one lacks, and can choose the wrong order.", "r²SCAN's large moments on Mn made several metals' volumes over 5% too large in our tests.", "r²SCAN puts the magnetic metals Cr, Fe and Co too low in energy beside many of their compounds, so this crystal's energy above the hull may be too high."], "caution": "Some of these results are doubtful; see the notes after them.", "structure": {"cell": {"a": 6.612, "c": 6.604}, "sites": [["Cr", "4a", 0.0375, 0.4608, 0], ["Cr", "4a", 0.1155, 0.2165, 0.6538], ["Cr", "4a", 0.3008, 0.378, 0.3437], ["Mn", "4a", 0.0903, 0.8326, 0.8148], ["Mn", "4a", 0.3182, 0.5776, 0.6893], ["N", "4a", 0.1273, 0.6177, 0.2557]], "relaxed_in": "r²SCAN", "starting_structure": "a calculated one from the Alexandria database"}, "values": {"sites": {"Cr1": {"Vzz_1e21_V_per_m2": 2.96, "asymmetry": 0.8, "isotope": "53Cr", "quadrupole_coupling_size_MHz": 10.7, "highest_NQR_line_MHz": 5.91}, "Cr2": {"Vzz_1e21_V_per_m2": 2.27, "asymmetry": 0.61, "isotope": "53Cr", "quadrupole_coupling_size_MHz": 8.24, "highest_NQR_line_MHz": 4.37}, "Cr3": {"Vzz_1e21_V_per_m2": 2.7, "asymmetry": 0.92, "isotope": "53Cr", "quadrupole_coupling_size_MHz": 9.78, "highest_NQR_line_MHz": 5.54}, "Mn1": {"Vzz_1e21_V_per_m2": 1.73, "asymmetry": 0.61, "Vzz_axis": "at 58° to its shortest bond (to Mn)", "isotope": "55Mn", "quadrupole_coupling_size_MHz": 13.8, "highest_NQR_line_MHz": 3.89}, "Mn2": {"Vzz_1e21_V_per_m2": 1.02, "asymmetry": 0.63, "Vzz_axis": "at 13° to its shortest bond (to Mn)", "isotope": "55Mn", "quadrupole_coupling_size_MHz": 8.13, "highest_NQR_line_MHz": 2.29}, "N": {"Vzz_1e21_V_per_m2": 0.4, "asymmetry": 0.31, "isotope": "14N", "quadrupole_coupling_size_MHz": 0.2, "highest_NQR_line_MHz": 0.165}}}, "ground_state": {"method": "r²SCAN", "program": "dft", "energy_above_hull_meV_per_atom": 141, "magnetic_order": "antiferromagnetic"}, "notes_on_the_results": {"notes": ["By Löwdin's projections, Mn1's d orbitals hold 5.62 electrons, and dxy + dx²−y² − (dxz + dyz)/2 − dz² is +0.03, with z along the axis of Vzz; Mn2's d orbitals hold 5.62 electrons, and dxy + dx²−y² − (dxz + dyz)/2 − dz² is +0.01, with z along the axis of Vzz. These counts move charge from anions to cations, so they compare only between sites with like neighbours, and to about 0.03 electron. A positive imbalance makes Vzz more positive, but uneven p orbitals, which aren't counted, often outweigh it.", "At Cr1, Cr2, Cr3 and N, a coarser mesh of k-points may change the gradient by up to a quarter, or by 0.04 × 10²¹ V/m² where it is small.", "Where the asymmetry is near 1, Vzz's sign and axis say little.", "The remaining notes are on the crystal's structure and ground state.", "The crystal's relaxation began in space group P4_132 with 24 atoms in the primitive cell, and didn't keep that symmetry.", "A non-collinear magnetic order, of which none was calculated, is likely to be lower."]}, "run_times": {"this_property": ["r²SCAN single point with electric field gradients, 2 runs (24 atoms, spin-polarised): 8.0 min (320 k-points) and 28 min (640 k-points) on 16 vCPUs (Intel Xeon).", "r²SCAN single point (24 atoms, 320 k-points, spin-polarised): 8.7 min on 16 vCPUs (Intel Xeon).", "Together these used 12 vCPU-hours."]}}